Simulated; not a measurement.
{"formula": "RbAuZrS3", "space_group": "P2_1/m", "property": "Mössbauer parameters", "of": {"nucleus": "197Au"}, "method": {"name": "r²SCAN+rVV10", "program": "dft", "known_error": "Those of linear gold(I) were 11 to 38% too small, and those of square-planar gold(III) up to 1.9 mm/s off, most of all where the measured one is near zero."}, "notes": ["Spin–orbit coupling is left out, which can move the gradients at and beside Au. In our tests it moved some heavy elements' by next to nothing, and Bi's in Bi₂Se₃ by over half."], "caution": "The crystal's structure or ground state is in some doubt; see the notes after the results.", "values": {"sites": {"Au": {"isomer_shift_mm_per_s": null, "quadrupole_splitting_mm_per_s": 2.51, "Vzz_1e21_V_per_m2": 23.6, "asymmetry": 0.1, "Vzz_axis": "along c"}}}, "structure": {"cell": {"a": 8.646, "b": 3.729, "c": 9.717, "beta": 110.79}, "sites": [["Rb", "2e", 0.2221, 0.25, 0.2421], ["Au", "2e", 0.1148, 0.25, 0.543], ["Zr", "2e", 0.6808, 0.25, 0.1549], ["S", "2e", 0.1254, 0.25, 0.8586], ["S", "2e", 0.54, 0.25, 0.8709], ["S", "2e", 0.6948, 0.25, 0.4226]], "relaxed_in": "r²SCAN+rVV10", "starting_structure": "a calculated one from the Alexandria database"}, "ground_state": {"method": "r²SCAN+rVV10", "program": "dft", "energy_above_hull_meV_per_atom": 9, "magnetic_order": "none"}, "notes_on_the_results": {"notes": ["The parameters are for atoms at rest. Velocities are for the γ ray of 77.3 keV. The splitting has the sign of eQVzz, for the ground level's tabulated quadrupole moment Q of +547 mb (Stone, IAEA, INDC(NDS)-0833, 2021).", "At Au the isomer shift comes out as +1.67 mm/s.", "By Löwdin's projections in the DFT code, Au's d orbitals hold 9.58 electrons, and dxy + dx²−y² − (dxz + dyz)/2 − dz² is −0.22, with z along the axis of Vzz. These counts move charge from anions to cations, so they compare only between sites with like neighbours, and to about 0.03 electron. A positive imbalance makes Vzz more positive, but uneven p orbitals, which aren't counted, often outweigh it.", "The isomer shift is against a source in Pt, from the density at the nucleus by a straight line that is fitted to the measured shifts of 12 sites. It misses those by nearly a fifth of their range, so the shift isn't given as a value.", "The remaining notes are on the crystal's structure and ground state.", "At its size, the gap in r²SCAN+rVV10 is typically 20 to 40% too narrow, by our tests, and can be under half the real one."]}, "run_times": {"this_property": ["r²SCAN+rVV10 single point with electric field gradients (12 atoms, 140 k-points): 79 s on 4 vCPUs (Intel Xeon).", "r²SCAN+rVV10 single point (12 atoms, 140 k-points): 13 s on 16 vCPUs (Intel Xeon).", "Together these used 8.7 vCPU-minutes."]}}